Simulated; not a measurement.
{"property": "capture of carriers at a defect's level", "host": "silicon", "formula": "Si", "space_group": "Fd-3m", "defect": "Au on a site of Si next to an interstitial Cr", "symbol": "Au_Si–Cr_i", "level": "(0/-1)", "series": ["Capture at the levels of Au_Si–Cr_i in silicon", "Capture at the (0/-1) level of Au_Si in silicon, alone and with a neighbouring defect", "Capture at the (0/-1) level of Cr_i in silicon, alone and with a neighbouring defect"], "method": "Every value is calculated by DFT, and not measured, in our plane-wave PAW DFT code. Each is under its method's name: the screened hybrid HSE06; DD-r²SCAN, which is r²SCAN with a share of 1/ε∞ = 0.089 of unscreened exact exchange; the middle-range hybrid HISS; or plain r²SCAN, whose gap is too narrow. The cell has 216 sites, on r²SCAN's lattice, with a shifted 2×2×2 k-mesh and smooth cutoffs centred on 390 eV (HSE06 and HISS) and 480 eV (DD-r²SCAN and r²SCAN). Each charge's start came from a search of many sites, shapes and spins in r²SCAN and HSE06, on an earlier build. HSE06 relaxed those starts. To find two states that a downhill path joins, one charge's structure is then given the other charge and relaxed. Each method relaxed both states at those spins, and followed each along the line through the minima, with closed shells kept unpolarised. Lower electronic states were searched for at both minima's structures, and not at the other points. The points take a looser SCF tolerance than the default, which moved a test's energy by under 0.2 meV. Where the carrier leaves its orbital on the defect, the difference of the two curves is extended as a straight line. Levels have Kumagai and Oba's correction (Phys. Rev. B 89, 195205), and count from that method's own band edges. Cross-sections follow Alkauskas, Yan and Van de Walle (Phys. Rev. B 90, 075202), on each method's anharmonic curves. All take HSE06's electron–phonon coupling with the bands within 26 meV of the edge, uncorrected for the cell's charge, and a point charge's Sommerfeld factor at HSE06's harmonic mean mass. That analysis is by our own code. There is no spin–orbit coupling, dispersion term, vibrational entropy or narrowing of the gap by vibrations.", "lab_check": {"result": "This kind missed most of the marks that were set before it was compared with measurements. Only its levels passed. The figures are HSE06's, mostly for Si, Ge and GaN, and no gate oxide or silicon nitride was checked.", "levels": "Passed in HSE06 and DD-r²SCAN, and missed in the other two. 55 of 57 were found, and missed by 0.13 eV on average (10% of the gap), and by up to 0.67. DD-r²SCAN's missed by 0.13, HISS's by 0.18 and r²SCAN's by 0.28. Differences within a host missed by 0.14 eV, which is 90% of their mean size, though those over 0.2 eV had the right sign in 93% of pairs. The only three in oxides (Ga₂O₃ and ZnO) were all about 0.4 eV too shallow (34 to 71% of their depth). HSE06's gaps of GaN and AlN are 8% too narrow, and the other hybrids' 5 to 16% too wide. Oxides' gaps may be further off.", "relaxation_energies": "Missed. 20 were too large by 0.17 eV on average (53% of the measured mean), as an offset and not a factor, and the other hybrids' were larger still. In GaN about 0.07 eV of that comes from how the measured ones are defined. Changes within a host were good to 28%, and those over 0.1 eV had the right sign in 96% of pairs. Ten phonon energies were 37% too low, largely as they leave out the ions beyond the cell.", "light": "Missed. All 16 energies were too low, by 0.45 eV on average (17%; DD-r²SCAN's missed by 12% and HISS's by 11%) and by up to 1.3 in ZnO, though changes over 0.2 eV within a host all had the right sign. Ten widths in GaN were within 11% on average, but their order was unreliable.", "cross_sections": "Missed badly. 30 of 44 got a value. The 16 that release under three times their relaxation energy were off by a median factor of 10, and by up to 10⁵. The other 14 were off by a median factor of about 6,000, and by up to 10¹⁰ or more, nearly all too low, as were all 7 at attractive centres.", "barriers": "Missed. The cross-sections' own had a value for only 11, which missed by 0.02 eV on average, or as much as their size. Of the 16 classical barriers on the curves, 8 were under 0.1 eV, and the rest were 0.12 to 2.3 eV. So a high barrier or a small cross-section here doesn't show that the real capture is slow."}, "known_error": "A random sample, of 69 levels of 25 defects, was repeated in HSE06 in a cell about twice as large, at one k-point. In gaps over 2 eV the levels moved by 0.3% of the gap on average, the relaxation energies by 1.5% of their mean and the barriers by 5% of theirs. In narrower gaps those were 1.3%, 7% and 27%, the last mostly in a few cases. Cross-sections typically moved under twofold, but at worst by over 10⁵ (in Ge). By the later, fuller set of those repeats, about one in nine distances between the minima, and one in seven Huang–Rhys factors, moved by 10% or more. Searching 26 crossings in all coordinates changed their barriers by about 20% of their mean, and lowered 5 by over 0.1 eV. In a small cell, VASP's HSE06 repeated 172 sums of the two relaxation energies to 0.3% of their mean in the wider gaps, and to 0.5% in the narrower. In one more it ended in another electronic state, and was 55% higher. A barrier that rests on an extended curve is rough. Searching 61 defects again, with three times the random moves, found a lower state at 7 of their 183 stable charges (4%).", "definitions": "Q is the mass-weighted distance along the straight line from the higher charge's minimum (x = 0) to the lower's (x = 1). A charge's relaxation energy is its energy at the other's structure above its own minimum. Its phonon energy is from the cell's curvature along Q about that minimum, and its Huang–Rhys factor counts the phonons in its relaxation. A barrier on the curves is the least classical energy at which the two states meet, with the carrier at its band's edge. Tunnelling or a crossing off the line can make a real activation energy far lower, and a repulsive centre's field adds to it. Marcus's is (released − λ)²/4λ, for the mean relaxation energy λ, where the two are within twofold. A capture is inverted if it releases more than the final charge's relaxation energy. Light's energies are vertical ones, between the level and that band's edge. They're given where they lie in the gap and both charges keep the carrier on the defect, and don't show that it glows. A width is at half height, for a Gaussian. It takes one vibration along the line for all those in the cell, and so is narrower than they would give wherever soft and stiff ones both take part. A cross-section is for direct capture by many phonons alone, into one final structure, and is the coefficient over √(3kT/m), with the density-of-states mass. It leaves out capture through excited or hydrogen-like states, other vibrations, Auger capture and light, so a real one can be far larger. The carrier is taken to be in its band, though many oxides trap holes by themselves. A host's atom between the sites, with an empty site beside it, has sometimes just swung aside by about 1 Å, with its bonds whole. A small v is a vacancy.", "notes_with_values_in_HSE06_unless_they_name_another_method": ["Some of these results are doubtful; see the notes after them."], "band_gap_eV": {"HSE06": 1.14, "DD-r²SCAN": 1.15, "HISS": 1.42, "r²SCAN": 0.77}, "level_above_valence_band_eV": {"HSE06": 1.02, "DD-r²SCAN": 1.02, "HISS": 1.19, "r²SCAN": 0.83}, "distance_between_the_minima_u½Å": {"HSE06": 1.86, "DD-r²SCAN": 1.75, "HISS": 1.84, "r²SCAN": 1.62}, "longest_move_of_an_atom_Å": {"HSE06": 0.09, "DD-r²SCAN": 0.08, "HISS": 0.09, "r²SCAN": 0.08}, "states": [{"charge": 0, "net_spin_μB": 3, "structure_in_HSE06": "One Au lies on a 4-fold site of Si, with 4 Si at 2.32 to 2.49 Å and 1 Cr at 2.61 Å. One Cr lies between the sites, with 9 Si at 2.51 to 2.75 Å and 1 Au at 2.61 Å. Those two atoms are 2.61 Å apart.", "relaxation_energy_eV": {"HSE06": 0.11, "DD-r²SCAN": 0.1, "HISS": 0.12, "r²SCAN": 0.08}, "phonon_energy_meV": {"HSE06": 16, "DD-r²SCAN": 16, "HISS": 17, "r²SCAN": 16}, "Huang_Rhys_factor": {"HSE06": 6.7, "DD-r²SCAN": 5.9, "HISS": 7.0, "r²SCAN": 5.0}}, {"charge": -1, "net_spin_μB": 4, "structure_in_HSE06": "One Au lies on a 4-fold site of Si, with 4 Si at 2.32 to 2.49 Å and 1 Cr at 2.59 Å. One Cr lies between the sites, with 9 Si at 2.48 to 2.78 Å and 1 Au at 2.59 Å. Those two atoms are 2.59 Å apart.", "relaxation_energy_eV": {"HSE06": 0.09, "DD-r²SCAN": 0.09, "HISS": 0.11, "r²SCAN": 0.05}, "phonon_energy_meV": {"HSE06": 15, "DD-r²SCAN": 15, "HISS": 16, "r²SCAN": 15}, "Huang_Rhys_factor": {"HSE06": 6.2, "DD-r²SCAN": 5.6, "HISS": 6.5, "r²SCAN": 3.3}}], "electron_capture": {"reaction": "Au_Si–Cr_i(0) + e⁻ → Au_Si–Cr_i(-1)", "centre": "neutral", "energy_released_eV": {"HSE06": 0.12, "DD-r²SCAN": 0.13, "HISS": 0.23, "r²SCAN": -0.06}, "barrier_rests_on_an_extended_curve_in": "HSE06, DD-r²SCAN and HISS", "barrier_on_the_curves_eV": {"HSE06": 0.0, "DD-r²SCAN": 0.01, "HISS": 0.04, "r²SCAN": 0.06}, "Marcus's_barrier_eV": {"HSE06": 0.0, "DD-r²SCAN": 0.0, "HISS": 0.03, "r²SCAN": 0.06}, "emitted_light_eV": {"HISS": 0.12}, "its_width_at_0_K_eV": {"HISS": 0.09}, "absorbed_light_that_frees_the_carrier_eV": {"HSE06": 0.23, "DD-r²SCAN": 0.23, "HISS": 0.35}, "direct_multiphonon_cross_section_at_300_K_cm²": {"HSE06": 4.2e-15, "DD-r²SCAN": 3.8e-15, "HISS": 1.8e-15}, "its_range_among_the_hybrids_in_decades": 0.4, "in_HSE06": {"coupling_eV_per_u½Å": 0.0092, "coupling_taken_at": "Au_Si–Cr_i(-1)", "Sommerfeld_factor_at_300_K": 1.0, "coefficient_at_300_K_cm³_per_s": 8.7e-08, "cross_section_cm²": {"150 K": 7.2e-15, "450 K": 2.9e-15}, "its_activation_energy_near_300_K_eV": -0.02}}, "hole_capture": {"reaction": "Au_Si–Cr_i(-1) + h⁺ → Au_Si–Cr_i(0)", "centre": "attractive", "energy_released_eV": {"HSE06": 1.02, "DD-r²SCAN": 1.02, "HISS": 1.19, "r²SCAN": 0.83}, "barrier_rests_on_an_extended_curve_in": "HSE06, DD-r²SCAN, HISS and r²SCAN", "barrier_on_the_curves_eV": {"HSE06": 1.56, "DD-r²SCAN": 1.75, "HISS": 1.87, "r²SCAN": 1.4}, "Marcus's_barrier_eV": {"HSE06": 2.09, "DD-r²SCAN": 2.33, "HISS": "over 2.5", "r²SCAN": 2.31}, "emitted_light_eV": {"HSE06": 0.91, "DD-r²SCAN": 0.92, "HISS": 1.08, "r²SCAN": 0.75}, "its_width_at_0_K_eV": {"HSE06": 0.1, "DD-r²SCAN": 0.1, "HISS": 0.11, "r²SCAN": 0.09}, "absorbed_light_that_frees_the_carrier_eV": {"HSE06": 1.11, "DD-r²SCAN": 1.1, "HISS": 1.3}, "doubts_on_the_cross_section": "In HSE06 the capture releases over three times its relaxation energy, where one vibration gives far too little, and other routes usually take over. An attractive centre often captures much faster through its hydrogen-like states.", "direct_multiphonon_cross_section_at_300_K_cm²": {"HSE06": "under 1e-24", "DD-r²SCAN": "under 1e-24", "HISS": "under 1e-24", "r²SCAN": "under 1e-24"}, "in_HSE06": {"coupling_eV_per_u½Å": 0.0037, "coupling_taken_at": "Au_Si–Cr_i(0)", "Sommerfeld_factor_at_300_K": 6.9}}, "agreement_between_methods": {"the_level_lies": {"in the gap's upper half": "HSE06, DD-r²SCAN and HISS", "outside the gap": "r²SCAN"}, "the_lower_barrier_on_the_curves_is": {"the electron's": "HSE06, DD-r²SCAN, HISS and r²SCAN"}, "the_electron's_capture_is": {"inverted": "HSE06, DD-r²SCAN and HISS", "not inverted": "r²SCAN"}, "the_hole's_capture_is": {"inverted": "HSE06, DD-r²SCAN, HISS and r²SCAN"}, "range_of_λ_among_the_hybrids_as_percent_of_its_mean": 20}, "atoms_in_HSE06": {"orbital_that_takes_the_carrier": "By Löwdin's projections at x = 0.5 and one k-point, which can make like atoms differ, it has 20% on Si3 (mostly p), 19% on Si2 (mostly p), 12% on Cr1 (mostly d) and 8% on Au1 (mostly p), and 9% on the half of the atoms that is furthest from the defect.", "bonds_and_near_distances_that_change_most_Å_from_0_to_-1": ["Si3–Cr1 2.691 → 2.780", "Si2–Cr1 2.691 → 2.777", "Si3–Au1 2.495 → 2.433", "Si2–Au1 2.494 → 2.434", "Si9–Cr1 2.749 → 2.707", "Si8–Cr1 2.749 → 2.708"], "columns": "atom | place at x = 0, in Å from the defect's middle | move to x = 1, in Å | moments at x = 0 and 1, in μB", "nearest_atoms": ["Cr1 | -0.75 -0.75 0.75 | 0.00 -0.04 0.04 | 3.47 3.54", "Au1 | 0.75 0.75 -0.75 | -0.09 -0.01 0.01 | -0.21 -0.08", "Si1 | 2.09 2.09 -2.09 | -0.04 -0.03 0.03 | -0.04 -0.02", "Si2 | -0.80 -0.80 -1.94 | 0.07 -0.02 -0.05 | -0.10 0.01", "Si3 | -0.80 1.94 0.80 | 0.07 0.05 0.01 | -0.10 0.01", "Si4 | 1.94 -0.80 0.80 | -0.03 0.01 -0.02 | -0.10 -0.07", "Si5 | -2.21 0.68 2.21 | 0.04 0.03 -0.01 | 0.09 0.10", "Si6 | -2.21 -2.21 -0.68 | 0.04 0.01 -0.03 | 0.09 0.10", "Si7 | 0.68 -2.21 2.21 | 0.02 0.00 0.00 | 0.09 0.11", "Si8 | -0.76 -0.76 3.50 | 0.01 0.01 0.00 | 0.05 0.06", "Si9 | -3.50 -0.76 0.76 | 0.04 0.01 -0.01 | 0.05 0.06", "Si10 | -0.76 -3.50 0.76 | 0.01 0.00 -0.01 | 0.05 0.06"]}, "curves_in_HSE06": {"columns": "x | Q in u½Å | the cell's energy in eV above its own minimum, of Au_Si–Cr_i(0) | of Au_Si–Cr_i(-1). Brackets mark a point that the curve leaves out, as one charge's electrons are changing their state there or before it, and a dash one that wasn't obtained.", "points": ["-5.07 | -9.44 | 2.605 | –", "-3.70 | -6.89 | 1.397 | –", "-2.39 | -4.46 | 0.594 | –", "-1.14 | -2.13 | 0.138 | (0.250)", "0.00 | 0.00 | 0.000 | 0.094", "0.25 | 0.47 | 0.007 | 0.053", "0.50 | 0.93 | 0.026 | 0.023", "0.75 | 1.40 | 0.060 | 0.006", "1.00 | 1.86 | 0.107 | 0.000", "2.20 | 4.10 | 0.517 | 0.141", "3.48 | 6.48 | (1.076) | 0.602", "4.78 | 8.90 | – | 1.400", "6.15 | 11.44 | – | 2.598"]}, "host_crystal": {"primitive_cell_Å": ["0.0000 2.7221 -2.7221", "-2.7221 -2.7221 0.0000", "0.0000 2.7221 2.7221"], "supercell_matrix": [[-3, -6, -3], [-3, 0, 3], [-3, 0, -3]], "nearest_image_Å": 16.3, "means_over_directions_in_HSE06": {"optical_permittivity": 11.22, "static_permittivity": 11.2}, "masses_of_one_band_and_valley_in_HSE06": {"electron": {"density_of_states": 0.32, "harmonic_mean": 0.26}, "hole": {"density_of_states": 0.57, "harmonic_mean": 0.22}}}, "notes_on_the_results": {"notes_with_values_in_HSE06_unless_they_name_another_method": ["In r²SCAN the level lies outside the gap, so one of the two charges would give up its carrier to a band.", "In r²SCAN the carrier changes its orbital on the defect between the minima. The curves keep to one orbital, so barriers beyond that change are less sure."]}, "run_times": ["HSE06 relaxation and search for lower electronic states in our DFT code, 3 runs (217 atoms): 48 to 82 s each on one H100.", "HSE06 in our DFT code: both charges' relaxations, the points of both curves, and the searches for lower electronic states (217 atoms): 543 s on one H100.", "HSE06 relaxation of the perfect supercell, and band edges in the primitive cell, in our DFT code (216 atoms): 16 s on one H200.", "HSE06 electron–phonon couplings with the band edges in our DFT code (217 atoms): 501 s on one H100.", "DD-r²SCAN in our DFT code: both charges' relaxations, the points of both curves, and the searches for lower electronic states (217 atoms): 1,008 s on one H100.", "DD-r²SCAN relaxation of the perfect supercell, and band edges in the primitive cell, in our DFT code (216 atoms): 21 s on one H100.", "HISS in our DFT code: both charges' relaxations, the points of both curves, and the searches for lower electronic states (217 atoms): 646 s on one H100.", "HISS relaxation of the perfect supercell, and band edges in the primitive cell, in our DFT code (216 atoms): 29 s on one H200.", "r²SCAN in our DFT code: both charges' relaxations, the points of both curves, and the searches for lower electronic states (217 atoms): 5,501 s on 32 vCPUs (AMD EPYC 9755).", "r²SCAN relaxation of the perfect supercell, and band edges in the primitive cell, in our DFT code (216 atoms): 62 s on 32 vCPUs (AMD EPYC)."]}